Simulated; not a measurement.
{"formula": "BaPt2S3", "space_group": "P4_12_12", "property": "surface energy and band edges", "of": {"face": "(1 0 1)", "terminations": ["Ba, with 2 S at 0.41 Å beneath it as cut", "S, with 2 S at 0.49 Å beneath it as cut"]}, "method": {"name": "r²SCAN on a slab", "program": "dft"}, "notes": ["The cut breaks 6.2 Ba–S (3.19 to 3.52 Å) and 4.2 Pt–S (2.30 to 2.35 Å) bonds per nm², for the two new faces together.", "The slab's two sides differ, so its energy and stress are their means, and any pair of numbers is in the order of the terminations.", "The slab is bare and stoichiometric. A learned potential (PET-OMat) chose its cut.", "The values leave out spin–orbit coupling.", "The remaining notes are on the crystal's structure and ground state.", "The gap in r²SCAN is typically 20 to 30% too narrow, by our tests."], "caution": "Some of these results are doubtful; see the notes after them.", "structure": {"cell": {"a": 6.815, "c": 12.387}, "sites": [["Ba", "4a", 0.1768, 0.1768, 0], ["Pt", "8b", 0.0062, 0.25, 0.3749], ["S", "4a", 0.7444, 0.7444, 0], ["S", "8b", 0.165, 0.256, 0.7461]], "relaxed_in": "r²SCAN", "starting_structure": "a measured one from the Crystallography Open Database", "slab": {"atoms": 72, "thickness_A": 17.9, "surface_cell": {"a": 6.82, "b": 14.14, "gamma": 90.0}}}, "values": {"mean_surface_energy_J_per_m2": null, "ionisation_energy_eV": null, "electron_affinity_eV": null}, "ground_state": {"method": "r²SCAN", "program": "dft", "energy_above_hull_meV_per_atom": 0, "magnetic_order": "none"}, "notes_on_the_results": {"notes": ["As cut, the slab has an electric field inside, from a polar cut or from charge that passes between its sides, and it wasn't relaxed. Another termination of this face needn't have one. Such a field tilts a slab's levels, and makes its energy depend on its thickness. So its figures are unreliable, and none is given as a value."], "on_the_method": {"known_error": "None applies, since it gives no value."}}, "run_times": {"this_property": ["The learned potential PET-OMat, first guess at the structure, which DFT may not use (24 atoms): 9 s on 4 vCPUs (AMD EPYC).", "The learned potential PET-OMat, screening and relaxations of candidate slabs, 3 runs (at most 128 atoms): from 68 s (1 face) to 8.0 min (12 faces) on 16 vCPUs (Intel Xeon), summing to 11 min.", "r²SCAN single point, 27 runs: from 17 s (24 atoms, 9 k-points, cell with vacuum) to 9.3 min (144 atoms, 16 k-points, cell with vacuum) on 16 vCPUs (AMD EPYC), summing to 47 min.", "r²SCAN single point, 3 runs (24 atoms): from 31 s (75 k-points) to 36 s (30 k-points) on 4 vCPUs (AMD EPYC), summing to 1.7 min.", "r²SCAN relaxation in a fixed cell, 13 runs (cell with vacuum): from 49 s (24 atoms, 9 k-points, 11 steps) to 4.2 min (72 atoms, 18 k-points, 8 steps) on 16 vCPUs, summing to 24 min.", "r²SCAN single point with band energies, 4 runs (cell with vacuum): from 3.5 min (48 atoms, 64 k-points, bands at 20 k-points) to 4.9 min (72 atoms, 40 k-points, bands at 14 k-points) on 16 vCPUs (AMD EPYC), summing to 16 min.", "r²SCAN single point with band energies, 2 runs (24 atoms, bands at 1 k-point): 18 s (18 k-points) and 21 s (32 k-points) on 4 vCPUs (AMD EPYC).", "HSE06 single point with band energies (24 atoms, 32 k-points, bands at 3 k-points): 64 s on 32 vCPUs (AMD EPYC).", "HSE06 single point, 4 runs (cell with vacuum): from 60 s (24 atoms, 9 k-points) to 4.2 min (48 atoms, 6 k-points) on 16 vCPUs (AMD EPYC), summing to 12 min.", "Together these used 30 vCPU-hours.", "These runs were for 8 cuts of its faces together."]}}